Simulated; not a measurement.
{"material": "amorphous Al₀.₈Lu₀.₂O₁.₅ on Si", "family": "amorphous insulators on silicon, germanium and other cubic channels", "design": {"channel": "Si", "host": "Al", "guest": "Lu", "share": 0.2, "nitrogen": 0}, "what": "one periodic stack of amorphous Al₀.₈Lu₀.₂O₁.₅ and Si(001), with two interfaces", "formula": "Al40Lu10O91Si88", "method": "A stack is periodic, with two abrupt interfaces on Si(001), and has no native oxide, interlayer, hydrogen or fixed charge. The insulator has just enough extra anions to take the electrons of the faces' cut bonds. The insulator was melted and quenched between the faces by the learned potential PET-MAD, with every mass set to 25 u, under restraints that keep the channel whole, its back bonds free of anions, the anions apart and the film unpolarised. Then r²SCAN relaxed it for up to about eight steps at one k-point, with the channel's inner planes held, and lined up the two sides by the potentials at their atoms. The insulator's edges are medians over 6 cells of the glass alone, which PET-MAD quenched and r²SCAN relaxed. They are from PBE0 with 1/ε∞ of exact exchange, in one snapshot of PET-MAD's zero-point and 300 K vibrations. The channel's edges are HSE06's at r²SCAN's lattice, with the valence edge raised as spin–orbit coupling raises r²SCAN's. The code is our DFT code, but for the channel's lattice and spin–orbit shift and the glass's ε∞, which are VASP's.", "check_against_measurements": {"summary": "This method failed its check, against internal photoemission from one group on 12 channels and photoemission from seven groups on silicon. Between channels, a change in the insulator's conduction edge over the channel's valence edge was 0.68 eV off (root mean square), where 0.5 was allowed and predicting no change gives 0.70. A change of insulator was 0.69 eV off for electrons, against 0.64, and 0.87 for holes, against 0.92. Without silica, both were about twice as far off as predicting no change. Against internal photoemission, the conduction edges of insulators other than silica lay 0.5 eV too low on silicon, on average, and 0.5 eV too high on germanium. Barriers for holes were 0.7 eV too high on average, and Al₂O₃'s and HfO₂'s on silicon 0.9 to 2.3 eV too high. Nine of the alloy channels weren't compared, SiGe among them. The channel's gap, which the barrier for electrons subtracts, is unchecked, as are the density, the permittivity and the bonds.", "properties": {}}, "caveats": ["The potential feels no long-range field, and it sets where the ions near the interface end up, and so the interface's dipole. Melting eight pairs again in r²SCAN moved their mean barriers by up to 0.7 eV, and the standard errors leave that out.", "A stack has a gap if r²SCAN gives it over 0.3 eV at its one k-point. The others are averaged in, and the mean is unsound if they are the majority.", "By our own rule, a cell is partly crystallised if its cations' strongest Bragg peak is over half a perfect crystal's. Glassy ones have 0.15 to 0.4 of it, and some lie between.", "The hybrid's gaps of these glasses can miss those of real films by about 2 eV either way. Silica's is 9.9 eV against a measured 8.9 (Afanas'ev and Stesmans, 2000)."], "why_null": "On silicon, melts by this potential put the conduction edges of Al₂O₃, AlN and ZrO₂ 0.9 to 1.7 eV below those from internal photoemission, so such melts' barriers are left null where the cations are mostly Al or mostly Zr.", "against_photoemission": "This very pair wasn't compared. In the check's Al₂O₃ on Si, the insulator's conduction edge over the channel's valence edge is 1.37 eV below the median of 4 series of measurements (whose values span 0.6 eV), and the barrier for holes is 1.87 eV above the median of 6 series of measurements (whose values span 1.0 eV). This design may miss by another amount.", "this_stack": {"electron_barrier_ev": null, "hole_barrier_ev": null, "r2scan_gap_at_one_k_point_ev": 0.244}, "mean_of_all_stacks": {"electron_barrier_ev": null, "hole_barrier_ev": null, "percent_with_a_gap": 80.0}, "partly_crystallised": false, "strongest_bragg_peak_of_the_cations": 0.239, "mean_atom_of_the_channel_faces": {"bonds_to_insulator_anions": 1.938, "bonds_to_insulator_cations": 0.062, "bonds_along_the_face": 0.0, "share_with_under_four_bonds": 0.0}, "largest_force_left_ev_angstrom": 0.215, "quench_ps": 13.8, "structure_from_learned_potential": {"lattice_angstrom": [[10.88, 0.0, 0.0], [0.0, 10.88, 0.0], [0.0, 0.0, 30.545]], "sites_fractional": [["Si", 0.0191, 0.0167, 0.4423], ["Si", 0.2194, 0.2385, 0.4435], ["Si", 0.0085, 0.5317, 0.4488], ["Si", 0.2291, 0.7277, 0.4448], ["Si", 0.5214, 0.0213, 0.4485], ["Si", 0.7321, 0.226, 0.4447], ["Si", 0.5208, 0.5236, 0.4405], ["Si", 0.7245, 0.7458, 0.4436], ["Si", 0.1116, 0.3827, 0.4023], ["Si", 0.3746, 0.1294, 0.4041], ["Si", 0.1275, 0.8728, 0.4], ["Si", 0.3699, 0.6238, 0.3989], ["Si", 0.6253, 0.3702, 0.4004], ["Si", 0.8721, 0.1214, 0.3994], ["Si", 0.6186, 0.8841, 0.3983], ["Si", 0.8729, 0.6359, 0.4014], ["Si", 0.9968, 0.2509, 0.3565], ["Si", 0.2543, 0.0013, 0.3574], ["Si", 0.0006, 0.7522, 0.3557], ["Si", 0.2454, 0.4968, 0.3564], ["Si", 0.4977, 0.249, 0.3566], ["Si", 0.7499, 0.9992, 0.3547], ["Si", 0.4968, 0.7508, 0.3559], ["Si", 0.7519, 0.5001, 0.3574], ["Si", 0.125, 0.125, 0.3117], ["Si", 0.375, 0.375, 0.3117], ["Si", 0.125, 0.625, 0.3117], ["Si", 0.375, 0.875, 0.3117], ["Si", 0.625, 0.125, 0.3117], ["Si", 0.875, 0.375, 0.3117], ["Si", 0.625, 0.625, 0.3117], ["Si", 0.875, 0.875, 0.3117], ["Si", 0.0, 0.0, 0.2671], ["Si", 0.25, 0.25, 0.2671], ["Si", 0.0, 0.5, 0.2671], ["Si", 0.25, 0.75, 0.2671], ["Si", 0.5, 0.0, 0.2671], ["Si", 0.75, 0.25, 0.2671], ["Si", 0.5, 0.5, 0.2671], ["Si", 0.75, 0.75, 0.2671], ["Si", 0.125, 0.375, 0.2226], ["Si", 0.375, 0.125, 0.2226], ["Si", 0.125, 0.875, 0.2226], ["Si", 0.375, 0.625, 0.2226], ["Si", 0.625, 0.375, 0.2226], ["Si", 0.875, 0.125, 0.2226], ["Si", 0.625, 0.875, 0.2226], ["Si", 0.875, 0.625, 0.2226], ["Si", 0.0, 0.25, 0.1781], ["Si", 0.25, 0.0, 0.1781], ["Si", 0.0, 0.75, 0.1781], ["Si", 0.25, 0.5, 0.1781], ["Si", 0.5, 0.25, 0.1781], ["Si", 0.75, 0.0, 0.1781], ["Si", 0.5, 0.75, 0.1781], ["Si", 0.75, 0.5, 0.1781], ["Si", 0.125, 0.125, 0.1336], ["Si", 0.375, 0.375, 0.1336], ["Si", 0.125, 0.625, 0.1336], ["Si", 0.375, 0.875, 0.1336], ["Si", 0.625, 0.125, 0.1336], ["Si", 0.875, 0.375, 0.1336], ["Si", 0.625, 0.625, 0.1336], ["Si", 0.875, 0.875, 0.1336], ["Si", 0.0011, 0.0034, 0.0877], ["Si", 0.2527, 0.244, 0.0875], ["Si", 0.0011, 0.5018, 0.0889], ["Si", 0.2471, 0.751, 0.0885], ["Si", 0.5062, 0.998, 0.0871], ["Si", 0.7489, 0.2476, 0.0868], ["Si", 0.5042, 0.4987, 0.0887], ["Si", 0.7499, 0.7483, 0.0865], ["Si", 0.1217, 0.3708, 0.0453], ["Si", 0.387, 0.1245, 0.0415], ["Si", 0.1261, 0.8792, 0.0426], ["Si", 0.379, 0.6271, 0.0459], ["Si", 0.6251, 0.3744, 0.0414], ["Si", 0.877, 0.125, 0.0404], ["Si", 0.6266, 0.8726, 0.0389], ["Si", 0.8851, 0.6292, 0.0421], ["Si", 0.9761, 0.2785, 0.9959], ["Si", 0.2745, 0.984, 0.9996], ["Si", 0.9911, 0.7733, 0.9939], ["Si", 0.2721, 0.4773, 0.0065], ["Si", 0.4809, 0.2736, 0.9927], ["Si", 0.7778, 0.9765, 0.9954], ["Si", 0.4712, 0.7684, 0.9962], ["Si", 0.772, 0.4867, 0.001], ["Al", 0.6371, 0.4933, 0.8471], ["O", 0.9886, 0.9884, 0.5843], ["O", 0.7955, 0.4397, 0.8375], ["O", 0.3601, 0.366, 0.9864], ["O", 0.2828, 0.779, 0.4896], ["Lu", 0.2238, 0.683, 0.9167], ["O", 0.1736, 0.7984, 0.7344], ["O", 0.4685, 0.3598, 0.6417], ["O", 0.4908, 0.9503, 0.7275], ["O", 0.5288, 0.7175, 0.5242], ["O", 0.5311, 0.5369, 0.8056], ["Al", 0.5611, 0.5766, 0.7504], ["Al", 0.1751, 0.173, 0.6986], ["O", 0.9435, 0.6639, 0.7457], ["O", 0.1706, 0.5435, 0.7128], ["O", 0.7199, 0.8733, 0.5679], ["O", 0.7109, 0.3979, 0.6353], ["O", 0.8715, 0.3822, 0.9837], ["Al", 0.1028, 0.945, 0.7567], ["O", 0.7629, 0.008, 0.6436], ["Al", 0.4499, 0.8276, 0.6918], ["O", 0.5168, 0.7329, 0.7386], ["O", 0.9264, 0.7079, 0.8423], ["O", 0.5278, 0.0764, 0.6047], ["O", 0.7108, 0.5547, 0.9602], ["O", 0.483, 0.4919, 0.4895], ["O", 0.9306, 0.7258, 0.5605], ["Al", 0.475, 0.0448, 0.839], ["O", 0.9886, 0.9764, 0.4922], ["O", 0.3116, 0.9184, 0.6672], ["Al", 0.1061, 0.6592, 0.7486], ["Lu", 0.7282, 0.1992, 0.6605], ["O", 0.3082, 0.2651, 0.6865], ["O", 0.3279, 0.6892, 0.8519], ["Al", 0.0185, 0.1435, 0.6103], ["O", 0.8808, 0.8719, 0.9825], ["O", 0.483, 0.9386, 0.4894], ["O", 0.5193, 0.2497, 0.9426], ["O", 0.3094, 0.2323, 0.5887], ["O", 0.0724, 0.072, 0.88], ["O", 0.704, 0.7798, 0.7977], ["Al", 0.7727, 0.7607, 0.8509], ["O", 0.386, 0.685, 0.6628], ["O", 0.5314, 0.4848, 0.8958], ["O", 0.5662, 0.2051, 0.7085], ["Al", 0.6356, 0.954, 0.6133], ["Al", 0.0681, 0.0459, 0.5352], ["O", 0.68, 0.6487, 0.8751], ["Al", 0.8794, 0.8668, 0.586], ["O", 0.1515, 0.7192, 0.6479], ["O", 0.8105, 0.9094, 0.8714], ["O", 0.9487, 0.5053, 0.4966], ["Al", 0.9828, 0.2019, 0.8931], ["O", 0.0695, 0.2805, 0.72], ["Al", 0.1681, 0.8537, 0.6793], ["O", 0.6087, 0.3141, 0.8486], ["O", 0.44, 0.1397, 0.7915], ["Al", 0.2505, 0.594, 0.665], ["O", 0.0242, 0.1957, 0.5541], ["O", 0.7216, 0.6018, 0.5343], ["Al", 0.7348, 0.0406, 0.8943], ["O", 0.8217, 0.353, 0.7044], ["Al", 0.4575, 0.73, 0.6124], ["O", 0.2197, 0.526, 0.9599], ["Al", 0.3088, 0.336, 0.631], ["Lu", 0.0097, 0.8935, 0.8507], ["O", 0.914, 0.2549, 0.6294], ["Al", 0.4077, 0.8254, 0.5198], ["O", 0.6275, 0.6283, 0.441], ["O", 0.7318, 0.0366, 0.9508], ["O", 0.8583, 0.1098, 0.7132], ["O", 0.5776, 0.384, 0.5598], ["O", 0.1907, 0.0826, 0.7469], ["Al", 0.9111, 0.2615, 0.7402], ["O", 0.798, 0.8792, 0.7266], ["Al", 0.3118, 0.1943, 0.5327], ["Al", 0.2157, 0.0206, 0.9016], ["O", 0.9253, 0.534, 0.6729], ["O", 0.7989, 0.2836, 0.4861], ["O", 0.4798, 0.4665, 0.7222], ["Al", 0.5599, 0.5451, 0.5362], ["Lu", 0.9877, 0.6511, 0.625], ["O", 0.6554, 0.0171, 0.7778], ["Al", 0.5679, 0.2091, 0.5629], ["O", 0.3426, 0.3365, 0.8721], ["O", 0.2297, 0.0552, 0.9559], ["Lu", 0.3246, 0.5081, 0.8267], ["O", 0.158, 0.5337, 0.8779], ["Al", 0.8682, 0.4088, 0.6437], ["O", 0.2504, 0.2853, 0.4917], ["Al", 0.8758, 0.9391, 0.6812], ["Lu", 0.2541, 0.1761, 0.8068], ["Al", 0.8664, 0.5085, 0.727], ["O", 0.722, 0.1883, 0.5777], ["O", 0.0345, 0.248, 0.9469], ["O", 0.1765, 0.9036, 0.8078], ["O", 0.0468, 0.3247, 0.8643], ["Lu", 0.8577, 0.2976, 0.5504], ["O", 0.8279, 0.1766, 0.879], ["Lu", 0.1875, 0.3743, 0.9137], ["Al", 0.1296, 0.4176, 0.7505], ["O", 0.5234, 0.5897, 0.5942], ["Al", 0.4607, 0.3267, 0.6989], ["O", 0.3271, 0.0667, 0.8633], ["O", 0.229, 0.0486, 0.5422], ["O", 0.4652, 0.1698, 0.5229], ["O", 0.3808, 0.8385, 0.5771], ["Al", 0.8159, 0.0332, 0.7647], ["O", 0.497, 0.7044, 0.9488], ["O", 0.8938, 0.8132, 0.6405], ["O", 0.8292, 0.2019, 0.7882], ["O", 0.2342, 0.475, 0.6282], ["O", 0.2476, 0.3541, 0.7827], ["Al", 0.575, 0.4444, 0.6133], ["O", 0.5955, 0.0679, 0.8717], ["O", 0.7259, 0.5905, 0.7384], ["Al", 0.5662, 0.8609, 0.7745], ["O", 0.6358, 0.1157, 0.4574], ["O", 0.453, 0.8923, 0.8176], ["O", 0.1224, 0.6271, 0.456], ["Al", 0.7645, 0.276, 0.8363], ["Al", 0.3027, 0.8408, 0.837], ["O", 0.3605, 0.8662, 0.9822], ["O", 0.9633, 0.4252, 0.7663], ["O", 0.1437, 0.5656, 0.7928], ["Al", 0.6839, 0.7637, 0.5244], ["Al", 0.7988, 0.7364, 0.7525], ["O", 0.5516, 0.8377, 0.6419], ["O", 0.1457, 0.1224, 0.644], ["Al", 0.5357, 0.0929, 0.748], ["O", 0.2067, 0.8647, 0.8877], ["O", 0.0392, 0.9438, 0.6955], ["Al", 0.6026, 0.6066, 0.9241], ["Lu", 0.3312, 0.0257, 0.6071], ["O", 0.1197, 0.1267, 0.4493], ["O", 0.9068, 0.481, 0.5865], ["Al", 0.4994, 0.3235, 0.8922], ["Al", 0.8805, 0.5814, 0.5407], ["O", 0.0576, 0.7339, 0.9493], ["Lu", 0.9883, 0.5125, 0.8365], ["O", 0.9575, 0.9676, 0.7862]]}, "structure_after_r2scan": {"lattice_angstrom": [[10.88, 0.0, 0.0], [0.0, 10.88, 0.0], [0.0, 0.0, 30.545]], "sites_fractional": [["Si", 0.0185, 0.0165, 0.4448], ["Si", 0.2189, 0.237, 0.4465], ["Si", 0.0058, 0.532, 0.4512], ["Si", 0.2253, 0.7271, 0.4482], ["Si", 0.5198, 0.0178, 0.4499], ["Si", 0.7276, 0.2243, 0.4467], ["Si", 0.5188, 0.5215, 0.4431], ["Si", 0.7224, 0.7427, 0.447], ["Si", 0.1114, 0.3824, 0.4041], ["Si", 0.3734, 0.1277, 0.4051], ["Si", 0.1259, 0.872, 0.4013], ["Si", 0.368, 0.6249, 0.4009], ["Si", 0.6237, 0.37, 0.401], ["Si", 0.8709, 0.1213, 0.4008], ["Si", 0.6201, 0.8812, 0.3995], ["Si", 0.8708, 0.6351, 0.4025], ["Si", 0.9969, 0.2506, 0.3579], ["Si", 0.2529, 0.0004, 0.3584], ["Si", 0.9994, 0.7507, 0.3568], ["Si", 0.245, 0.4971, 0.3577], ["Si", 0.4969, 0.2477, 0.3575], ["Si", 0.7493, 0.9984, 0.3558], ["Si", 0.4964, 0.7501, 0.3572], ["Si", 0.7511, 0.4997, 0.3583], ["Si", 0.125, 0.125, 0.3117], ["Si", 0.375, 0.375, 0.3117], ["Si", 0.125, 0.625, 0.3117], ["Si", 0.375, 0.875, 0.3117], ["Si", 0.625, 0.125, 0.3117], ["Si", 0.875, 0.375, 0.3117], ["Si", 0.625, 0.625, 0.3117], ["Si", 0.875, 0.875, 0.3117], ["Si", 0.0, 0.0, 0.2671], ["Si", 0.25, 0.25, 0.2671], ["Si", 0.0, 0.5, 0.2671], ["Si", 0.25, 0.75, 0.2671], ["Si", 0.5, 0.0, 0.2671], ["Si", 0.75, 0.25, 0.2671], ["Si", 0.5, 0.5, 0.2671], ["Si", 0.75, 0.75, 0.2671], ["Si", 0.125, 0.375, 0.2226], ["Si", 0.375, 0.125, 0.2226], ["Si", 0.125, 0.875, 0.2226], ["Si", 0.375, 0.625, 0.2226], ["Si", 0.625, 0.375, 0.2226], ["Si", 0.875, 0.125, 0.2226], ["Si", 0.625, 0.875, 0.2226], ["Si", 0.875, 0.625, 0.2226], ["Si", 0.0, 0.25, 0.1781], ["Si", 0.25, 0.0, 0.1781], ["Si", 0.0, 0.75, 0.1781], ["Si", 0.25, 0.5, 0.1781], ["Si", 0.5, 0.25, 0.1781], ["Si", 0.75, 0.0, 0.1781], ["Si", 0.5, 0.75, 0.1781], ["Si", 0.75, 0.5, 0.1781], ["Si", 0.125, 0.125, 0.1336], ["Si", 0.375, 0.375, 0.1336], ["Si", 0.125, 0.625, 0.1336], ["Si", 0.375, 0.875, 0.1336], ["Si", 0.625, 0.125, 0.1336], ["Si", 0.875, 0.375, 0.1336], ["Si", 0.625, 0.625, 0.1336], ["Si", 0.875, 0.875, 0.1336], ["Si", 0.001, 0.003, 0.0884], ["Si", 0.2519, 0.246, 0.0881], ["Si", 0.0028, 0.4998, 0.0897], ["Si", 0.2477, 0.7501, 0.0894], ["Si", 0.5064, 0.9969, 0.0887], ["Si", 0.7508, 0.2471, 0.0876], ["Si", 0.5036, 0.4981, 0.0888], ["Si", 0.7508, 0.7482, 0.0882], ["Si", 0.1224, 0.372, 0.0443], ["Si", 0.3874, 0.1251, 0.0443], ["Si", 0.1263, 0.8779, 0.0446], ["Si", 0.3779, 0.6279, 0.0462], ["Si", 0.6277, 0.3732, 0.0427], ["Si", 0.8786, 0.1258, 0.041], ["Si", 0.6278, 0.8725, 0.0416], ["Si", 0.8862, 0.6293, 0.0452], ["Si", 0.9759, 0.2789, 0.9961], ["Si", 0.2759, 0.9839, 0.0039], ["Si", 0.988, 0.7732, 0.9979], ["Si", 0.2746, 0.4782, 0.0061], ["Si", 0.4836, 0.2692, 0.9961], ["Si", 0.7757, 0.977, 0.9982], ["Si", 0.4747, 0.7704, 0.9992], ["Si", 0.7748, 0.4884, 0.0046], ["Al", 0.6372, 0.4875, 0.8532], ["O", 0.977, 0.9837, 0.5878], ["O", 0.793, 0.4298, 0.8427], ["O", 0.3688, 0.3664, 0.9945], ["O", 0.2754, 0.7805, 0.4933], ["Lu", 0.1934, 0.661, 0.9139], ["O", 0.1607, 0.7927, 0.737], ["O", 0.4486, 0.3809, 0.652], ["O", 0.4738, 0.9481, 0.7322], ["O", 0.5193, 0.7129, 0.5267], ["O", 0.5372, 0.5379, 0.8112], ["Al", 0.5515, 0.5762, 0.7554], ["Al", 0.1615, 0.1662, 0.7023], ["O", 0.9299, 0.6558, 0.7498], ["O", 0.1562, 0.5377, 0.7134], ["O", 0.7066, 0.867, 0.5719], ["O", 0.6942, 0.3917, 0.6377], ["O", 0.8713, 0.383, 0.9863], ["Al", 0.0899, 0.939, 0.7604], ["O", 0.7541, 0.0019, 0.6461], ["Al", 0.4353, 0.8258, 0.6958], ["O", 0.4997, 0.7293, 0.743], ["O", 0.9082, 0.708, 0.842], ["O", 0.5229, 0.0794, 0.6132], ["O", 0.7179, 0.5633, 0.9647], ["O", 0.48, 0.4857, 0.4917], ["O", 0.9155, 0.7215, 0.5632], ["Al", 0.4525, 0.0411, 0.8448], ["O", 0.9848, 0.9747, 0.4944], ["O", 0.2993, 0.9153, 0.6706], ["Al", 0.0942, 0.6519, 0.7499], ["Lu", 0.7098, 0.1932, 0.6637], ["O", 0.291, 0.2633, 0.6901], ["O", 0.299, 0.6613, 0.8482], ["Al", 0.0076, 0.1392, 0.6138], ["O", 0.8781, 0.8713, 0.9864], ["O", 0.4812, 0.9342, 0.4906], ["O", 0.5081, 0.243, 0.9448], ["O", 0.306, 0.233, 0.5938], ["O", 0.0503, 0.0319, 0.8944], ["O", 0.6873, 0.775, 0.7995], ["Al", 0.755, 0.7605, 0.8525], ["O", 0.3744, 0.6817, 0.666], ["O", 0.542, 0.4762, 0.9033], ["O", 0.5468, 0.2081, 0.7141], ["Al", 0.6245, 0.9496, 0.617], ["Al", 0.059, 0.0411, 0.539], ["O", 0.6777, 0.6434, 0.8786], ["Al", 0.8669, 0.8624, 0.5899], ["O", 0.1394, 0.7182, 0.6506], ["O", 0.794, 0.9057, 0.8735], ["O", 0.9428, 0.5057, 0.4986], ["Al", 0.9821, 0.1766, 0.8945], ["O", 0.0527, 0.2724, 0.7221], ["Al", 0.1547, 0.8518, 0.6822], ["O", 0.6031, 0.3095, 0.8515], ["O", 0.4226, 0.1343, 0.7971], ["Al", 0.2376, 0.5923, 0.6664], ["O", 0.0158, 0.1907, 0.5578], ["O", 0.7096, 0.5943, 0.5376], ["Al", 0.7218, 0.0375, 0.8969], ["O", 0.8045, 0.3481, 0.7065], ["Al", 0.4483, 0.7295, 0.616], ["O", 0.2343, 0.5139, 0.9563], ["Al", 0.2953, 0.3381, 0.6356], ["Lu", 0.9916, 0.8872, 0.8522], ["O", 0.9008, 0.2493, 0.6327], ["Al", 0.4033, 0.826, 0.5223], ["O", 0.6255, 0.6256, 0.4439], ["O", 0.7271, 0.0345, 0.9534], ["O", 0.8404, 0.1057, 0.7155], ["O", 0.5517, 0.3784, 0.5655], ["O", 0.1759, 0.0768, 0.7511], ["Al", 0.8951, 0.2564, 0.7419], ["O", 0.7872, 0.8747, 0.7298], ["Al", 0.3029, 0.1915, 0.5375], ["Al", 0.208, 0.0037, 0.9074], ["O", 0.9084, 0.53, 0.6743], ["O", 0.791, 0.2831, 0.4886], ["O", 0.4467, 0.462, 0.7387], ["Al", 0.5481, 0.5415, 0.5396], ["Lu", 0.9789, 0.6433, 0.6262], ["O", 0.6417, 0.0133, 0.7808], ["Al", 0.5574, 0.2062, 0.5672], ["O", 0.3438, 0.3508, 0.8704], ["O", 0.2259, 0.0513, 0.9605], ["Lu", 0.3371, 0.4902, 0.8158], ["O", 0.0959, 0.5134, 0.8847], ["Al", 0.8523, 0.403, 0.6454], ["O", 0.2496, 0.2824, 0.4951], ["Al", 0.8645, 0.933, 0.6839], ["Lu", 0.2277, 0.1755, 0.8126], ["Al", 0.851, 0.5026, 0.728], ["O", 0.712, 0.1858, 0.5795], ["O", 0.0274, 0.249, 0.9455], ["O", 0.1604, 0.8904, 0.8121], ["O", 0.0796, 0.2587, 0.8586], ["Lu", 0.85, 0.2929, 0.5529], ["O", 0.8234, 0.1685, 0.8806], ["Lu", 0.1797, 0.3602, 0.9103], ["Al", 0.1137, 0.4106, 0.7512], ["O", 0.5143, 0.5899, 0.5976], ["Al", 0.4376, 0.3292, 0.7074], ["O", 0.3071, 0.0753, 0.8696], ["O", 0.2188, 0.0474, 0.5479], ["O", 0.4543, 0.1541, 0.5297], ["O", 0.3792, 0.8417, 0.5802], ["Al", 0.8011, 0.0294, 0.767], ["O", 0.5076, 0.7108, 0.9522], ["O", 0.8843, 0.8061, 0.644], ["O", 0.8168, 0.1976, 0.7903], ["O", 0.2161, 0.4744, 0.6296], ["O", 0.2362, 0.3436, 0.7804], ["Al", 0.5576, 0.4436, 0.6179], ["O", 0.5795, 0.0603, 0.8754], ["O", 0.7115, 0.5865, 0.7398], ["Al", 0.55, 0.86, 0.7782], ["O", 0.6297, 0.1164, 0.4604], ["O", 0.4364, 0.8852, 0.8228], ["O", 0.12, 0.6258, 0.4599], ["Al", 0.7569, 0.268, 0.8389], ["Al", 0.2897, 0.8193, 0.8387], ["O", 0.3688, 0.8728, 0.9878], ["O", 0.9465, 0.4186, 0.7672], ["O", 0.1319, 0.5526, 0.7929], ["Al", 0.6749, 0.7579, 0.5274], ["Al", 0.7856, 0.732, 0.755], ["O", 0.5409, 0.8355, 0.647], ["O", 0.1353, 0.1157, 0.6473], ["Al", 0.5182, 0.0921, 0.7532], ["O", 0.2226, 0.8499, 0.8921], ["O", 0.026, 0.94, 0.6994], ["Al", 0.6058, 0.6055, 0.9288], ["Lu", 0.324, 0.0263, 0.6114], ["O", 0.1193, 0.1254, 0.4527], ["O", 0.8942, 0.4747, 0.5883], ["Al", 0.4944, 0.322, 0.8949], ["Al", 0.8686, 0.5767, 0.5424], ["O", 0.0497, 0.7294, 0.9529], ["Lu", 0.9675, 0.5223, 0.8338], ["O", 0.9443, 0.9675, 0.7893]]}, "definitions": "The barrier for holes is the channel's valence edge less the insulator's, and that for electrons is the insulator's conduction edge less the channel's. By our own rule, the glass's valence edge passes over one filled level for every 20 anions, which in oxides usually puts it 0.2 to 0.7 eV under the highest, and with nitrogen can put it further. Its conduction edge passes over up to as many empty levels that are spread over fewer than ten atoms.", "run_times": ["r²SCAN and HSE06 on the channel's crystal in our DFT code (8 atoms): 26 s on 16 vCPUs (Intel Xeon).", "melt, quench and vibrations of the glass with PET-MAD, 6 runs (115 atoms): 2,633 to 2,758 s each on 4 vCPUs (AMD EPYC).", "r²SCAN relaxation of the glass in our DFT code, 6 runs (115 atoms): 88 to 269 s each on 16 vCPUs (AMD EPYC).", "levels of the glass in our DFT code, once with HSE06 and twice with dielectric-dependent PBE0, 6 runs (115 atoms): 212 to 676 s each on 16 vCPUs (AMD EPYC, Intel Xeon).", "melt and quench of the insulator on the channel with PET-MAD, 10 runs (229 atoms): 524 to 1,152 s each on 16 vCPUs (AMD EPYC, Intel Xeon).", "r²SCAN relaxation of the stack in our DFT code, 10 runs (229 atoms): 95 to 261 s each on 16 vCPUs (AMD EPYC, Intel Xeon)."]}